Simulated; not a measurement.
{"material": "amorphous SiO₂/largely crystalline HfO₂ with an oxide layer of 75% Mg and 25% W", "family": "dipole layers between amorphous silica and largely crystalline hafnia", "design": {"dopant": "Mg", "codopant": "W", "share": 25}, "added_cations_1e14_per_cm2": {"Mg": 5.44, "W": 1.81}, "method": "Learned potentials made this structure. NEP89 quenched the two films, and PET-MAD relaxed them, and then, with every mass set to 25 u, melted the middle of the stack at 5000 K, held it at 3200 K for 4.5 ps, cooled it to 1400 K in 9 ps and then to 100 K, and relaxed it. r²SCAN at 500 eV (PAW, Γ point, dipole correction) then relaxed it for up to 12 steps, towards 0.12 eV/Å. Atoms tagged 0 stayed where the potentials put them, and those tagged 2 moved as one body. The undoped stacks' and crystalline oxides' values were calculated beforehand in the DFT code, with the same PAW files. A threshold shift is the vacuum step of a blank, which is the same stack with a layer of HfO₂, less this stack's.", "check_against_measurements": "This method missed its check: for six elements, differences between mean shifts were 0.32 V off, where 0.25 was allowed and predicting no change gives 0.44. That supports a large change's direction, and not its size. The other quantities are unchecked. No measured shift was compared for W.", "limits": "There is no silicon channel, gate metal or fixed charge, and the layer was put at the interface by hand. The potentials have no explicit long-range electrostatics. PET-MAD's energies favour large dipoles more than r²SCAN's do, so it probably exaggerates differences between layers. The slab's free faces can set its gap. The melt's height is fixed by an assumed volume for each oxide, which the added thickness mostly repeats.", "note": "This is one small glass. Its step scatters from glass to glass by 0.6 to 1.2 V, depending on the layer, so only the mean of many is a prediction. A state's shares are as the DFT code divides it among the atoms, and another division would give other shares.", "zero_of_the_shifts": "The blank only adds HfO₂ to HfO₂, which should shift nothing, yet its vacuum step lies 0.26 ± 0.05 V from that of the stack with no layer, for an unknown cause. So the zero of these shifts is unsure by about that much, and those from the blank were mostly more negative than the measured ones. This layer's mean shift is negative from the blank and positive from the stack with no layer, so the calculation doesn't show which way it moves a threshold.", "threshold_shift_of_all_cells_V": {"mean": -0.252, "standard_error": 0.067, "cells": 127, "mean_from_the_stack_with_no_layer": 0.016}, "r2SCAN": {"vacuum_step_hafnia_less_silica_eV": -0.65, "slab_gap_eV": 3.405, "highest_filled_state_shares": {"O": 0.95, "Si": 0.0, "Hf": 0.04, "Mg": 0.0, "W": 0.0}, "lowest_empty_state_shares": {"O": 0.4, "Si": 0.01, "Hf": 0.01, "Mg": 0.01, "W": 0.56}, "threshold_shift_V": -0.938, "largest_force_left_eV_per_angstrom": 0.117, "dopants": {"Mg": {"effective_coordination_number": 3.97, "oxygen_bond_angstrom": 1.981, "share_of_its_oxygens_on_Si": 0.37, "share_of_its_oxygens_on_Hf": 0.47}, "W": {"effective_coordination_number": 4.06, "oxygen_bond_angstrom": 1.8, "share_of_its_oxygens_on_Si": 0.22, "share_of_its_oxygens_on_Hf": 0.33}}, "Si_O_Si_bridges": 43, "oxygens_on_one_Si": 10, "O_O_bonds": 0}, "structure_from_the_learned_potentials": {"cell_angstrom": [10.5, 10.5, 29.0], "elements": "O Si O O Si O O O O O O O Si Si O O Si Si O O Si O O O O O O Si Si O Si Si O Si Si Si O Si O O O Si Si O O O O O Si Si O O Si Si O O O O O O Si O O O O Si O O O O Si O O O O Hf O O Hf O O O O O O O Hf O O O O O O Hf O O O O Hf O O O Hf Hf O O Hf Hf O O O O O O O O Hf O Hf O Hf Hf O Hf O Hf O Hf O Hf Hf O Hf O O Hf O Hf Hf O O Hf O Hf O Mg O Mg O O O Mg Mg W O O Mg O Mg O O W O O", "tags": "11101010001001110000010010011111101100010101111100010010000101001011001012222211221111222121212211221211112221111112122212222121211121212221121111111111111111111111", "positions_angstrom": [[1.996, 5.616, 10.011], [2.921, 7.209, 16.674], [0.268, 1.806, 11.429], [10.174, 3.996, 5.39], [7.761, 1.077, 11.653], [6.128, 1.006, 5.868], [5.318, 1.493, 10.119], [4.032, 7.667, 8.491], [0.287, 7.834, 7.706], [8.171, 8.088, 8.056], [6.419, 0.136, 12.001], [9.475, 1.37, 5.781], [5.433, 10.312, 6.762], [3.038, 4.375, 9.656], [10.031, 8.581, 10.034], [0.84, 9.791, 12.026], [9.619, 8.668, 8.456], [2.504, 10.096, 7.024], [2.319, 4.42, 5.768], [2.261, 8.677, 6.222], [0.765, 8.012, 6.162], [7.139, 6.938, 10.193], [1.303, 0.606, 6.651], [10.314, 9.224, 5.551], [7.619, 5.608, 12.646], [5.412, 8.695, 6.445], [7.575, 3.194, 5.692], [1.575, 5.776, 11.573], [5.016, 0.313, 11.182], [4.282, 4.651, 10.687], [6.973, 6.811, 11.803], [0.08, 0.658, 12.581], [10.148, 3.953, 9.934], [4.936, 7.294, 7.187], [4.388, 5.476, 12.119], [0.729, 3.23, 10.887], [6.409, 2.52, 7.994], [6.594, 1.3, 9.056], [6.242, 6.45, 7.634], [2.167, 3.066, 10.104], [8.523, 5.543, 8.614], [0.762, 8.499, 11.088], [10.264, 0.127, 6.435], [7.884, 1.013, 9.98], [2.888, 6.037, 12.479], [3.963, 0.686, 12.4], [5.348, 6.771, 11.964], [7.612, 8.226, 12.41], [9.132, 2.937, 6.098], [0.816, 5.0, 6.022], [6.099, 10.469, 8.245], [2.226, 8.192, 10.475], [6.217, 2.586, 6.369], [9.75, 4.507, 8.488], [6.015, 1.315, 16.695], [9.269, 3.171, 7.703], [0.504, 5.069, 7.62], [4.152, 6.164, 6.311], [0.719, 6.55, 5.458], [4.482, 9.478, 10.446], [3.755, 4.588, 6.541], [4.854, 4.571, 13.356], [2.544, 9.824, 8.616], [3.454, 4.271, 8.105], [0.606, 7.062, 11.984], [7.463, 6.754, 8.627], [7.665, 2.559, 12.111], [8.962, 0.204, 12.425], [3.888, 0.28, 6.621], [4.923, 3.544, 6.043], [3.375, 8.767, 9.505], [9.679, 10.195, 7.898], [4.674, 9.748, 18.086], [2.694, 2.416, 21.59], [10.469, 2.408, 21.785], [4.099, 7.657, 22.08], [2.727, 0.659, 23.541], [7.978, 0.659, 23.541], [0.679, 4.802, 16.607], [2.235, 5.94, 17.499], [10.462, 5.904, 21.789], [7.972, 4.158, 23.556], [5.754, 2.112, 14.198], [6.914, 8.882, 17.494], [5.044, 4.314, 16.573], [7.74, 7.49, 14.967], [9.346, 4.154, 22.08], [2.723, 4.156, 23.55], [0.288, 0.653, 23.6], [2.54, 8.635, 17.261], [2.686, 5.902, 21.593], [0.51, 1.13, 14.009], [7.936, 5.902, 21.595], [8.511, 5.888, 19.218], [7.945, 2.418, 21.594], [10.469, 9.402, 21.781], [6.127, 2.96, 18.949], [4.28, 7.941, 19.938], [1.436, 2.407, 23.172], [7.975, 7.655, 23.546], [6.88, 0.389, 19.16], [5.534, 7.662, 23.61], [6.112, 8.895, 19.377], [7.868, 0.103, 17.107], [0.606, 2.788, 17.194], [3.202, 2.241, 18.102], [4.099, 4.158, 22.08], [6.687, 2.41, 23.177], [5.215, 9.407, 21.788], [8.901, 4.041, 19.954], [9.405, 0.744, 19.972], [1.272, 4.064, 19.702], [1.399, 7.927, 19.591], [3.893, 5.084, 19.476], [10.066, 8.518, 14.093], [0.284, 7.656, 23.605], [5.326, 5.554, 18.203], [5.538, 0.658, 23.602], [9.35, 7.653, 22.077], [5.532, 4.158, 23.609], [7.982, 2.252, 19.506], [4.104, 0.66, 22.076], [2.723, 7.655, 23.547], [6.682, 5.907, 23.18], [5.22, 2.411, 21.787], [1.476, 2.265, 18.908], [5.212, 5.91, 21.794], [2.94, 9.328, 19.239], [2.693, 9.406, 21.592], [1.978, 5.853, 19.586], [10.28, 9.389, 19.377], [6.595, 6.902, 19.219], [1.435, 9.403, 23.172], [7.951, 10.25, 15.066], [7.945, 9.406, 21.593], [4.95, 1.387, 18.453], [0.281, 4.154, 23.606], [9.356, 0.654, 22.075], [6.685, 9.407, 23.174], [4.062, 0.48, 20.043], [8.357, 2.11, 17.517], [1.431, 5.902, 23.176], [9.186, 7.738, 19.948], [6.82, 3.303, 16.589], [10.182, 5.759, 18.165], [5.26, 8.818, 16.45], [4.563, 7.01, 16.942], [3.772, 4.726, 15.047], [2.027, 4.003, 15.344], [5.16, 9.71, 14.732], [9.567, 9.751, 17.624], [0.922, 7.043, 14.196], [1.448, 2.132, 15.348], [8.347, 8.828, 14.019], [1.396, 0.194, 19.203], [7.639, 3.994, 14.996], [6.731, 3.743, 13.245], [0.926, 4.37, 12.066], [8.458, 5.642, 14.478], [2.621, 6.884, 15.138], [7.321, 4.96, 17.777], [4.596, 0.804, 14.164], [3.231, 1.255, 15.147], [10.278, 5.746, 15.119]]}, "structure_after_r2SCAN": {"cell_angstrom": [10.5, 10.5, 29.0], "elements": "O Si O O Si O O O O O O O Si Si O O Si Si O O Si O O O O O O Si Si O Si Si O Si Si Si O Si O O O Si Si O O O O O Si Si O O Si Si O O O O O O Si O O O O Si O O O O Si O O O O Hf O O Hf O O O O O O O Hf O O O O O O Hf O O O O Hf O O O Hf Hf O O Hf Hf O O O O O O O O Hf O Hf O Hf Hf O Hf O Hf O Hf O Hf Hf O Hf O O Hf O Hf Hf O O Hf O Hf O Mg O Mg O O O Mg Mg W O O Mg O Mg O O W O O", "tags": "11101010001001110000010010011111101100010101111100010010000101001011001012222211221111222121212211221211112221111112122212222121211121212221121111111111111111111111", "positions_angstrom": [[1.934, 5.606, 9.97], [2.478, 7.032, 16.48], [0.273, 1.788, 11.433], [10.174, 3.996, 5.39], [7.771, 1.084, 11.599], [6.128, 1.006, 5.868], [5.336, 1.492, 10.133], [4.032, 7.667, 8.491], [0.287, 7.834, 7.706], [8.171, 8.088, 8.056], [6.472, 0.109, 11.952], [9.475, 1.37, 5.781], [5.433, 10.312, 6.762], [3.004, 4.383, 9.64], [10.014, 8.588, 10.03], [0.841, 9.775, 12.017], [9.619, 8.668, 8.456], [2.504, 10.096, 7.024], [2.319, 4.42, 5.768], [2.261, 8.677, 6.222], [0.765, 8.012, 6.162], [7.016, 6.916, 10.137], [1.303, 0.606, 6.651], [10.314, 9.224, 5.551], [7.462, 5.612, 12.545], [5.412, 8.695, 6.445], [7.575, 3.194, 5.692], [1.513, 5.775, 11.531], [5.024, 0.334, 11.232], [4.263, 4.703, 10.628], [6.849, 6.839, 11.73], [0.054, 0.626, 12.567], [10.134, 3.932, 9.927], [4.936, 7.294, 7.187], [4.323, 5.519, 12.06], [0.716, 3.214, 10.887], [6.409, 2.52, 7.994], [6.594, 1.3, 9.056], [6.242, 6.45, 7.634], [2.155, 3.065, 10.1], [8.523, 5.543, 8.614], [0.754, 8.496, 11.068], [10.264, 0.127, 6.435], [7.913, 1.033, 9.934], [2.826, 6.054, 12.408], [4.078, 0.769, 12.488], [5.234, 6.851, 11.932], [7.548, 8.243, 12.232], [9.132, 2.937, 6.098], [0.816, 5.0, 6.022], [6.099, 10.469, 8.245], [2.209, 8.172, 10.454], [6.217, 2.586, 6.369], [9.75, 4.507, 8.488], [5.403, 1.057, 16.307], [9.269, 3.171, 7.703], [0.504, 5.069, 7.62], [4.152, 6.164, 6.311], [0.719, 6.55, 5.458], [4.443, 9.514, 10.482], [3.755, 4.588, 6.541], [4.736, 4.588, 13.284], [2.544, 9.824, 8.616], [3.454, 4.271, 8.105], [0.532, 7.055, 11.932], [7.463, 6.754, 8.627], [7.674, 2.558, 12.077], [8.947, 0.172, 12.352], [3.888, 0.28, 6.621], [4.923, 3.544, 6.043], [3.377, 8.774, 9.516], [9.679, 10.195, 7.898], [4.147, 9.573, 17.819], [2.056, 2.285, 21.27], [9.83, 2.277, 21.465], [3.46, 7.526, 21.76], [2.088, 0.528, 23.221], [7.34, 0.529, 23.222], [0.194, 4.647, 16.381], [1.717, 5.799, 17.263], [9.824, 5.773, 21.469], [7.334, 4.028, 23.236], [5.696, 2.246, 14.219], [6.438, 8.719, 17.292], [4.568, 4.182, 16.281], [7.468, 7.615, 14.794], [8.707, 4.024, 21.761], [2.084, 4.025, 23.231], [-0.351, 0.522, 23.28], [2.014, 8.462, 16.989], [2.047, 5.771, 21.273], [0.388, 1.056, 14.023], [7.297, 5.771, 21.275], [7.958, 5.745, 18.918], [7.307, 2.287, 21.275], [9.831, 9.272, 21.461], [5.502, 2.851, 18.574], [3.69, 7.81, 19.653], [0.798, 2.276, 22.853], [7.337, 7.524, 23.226], [6.259, 0.289, 18.863], [4.896, 7.531, 23.29], [5.564, 8.706, 19.139], [7.394, -0.064, 16.896], [0.074, 2.654, 17.043], [2.607, 2.011, 17.672], [3.46, 4.028, 21.76], [6.049, 2.279, 22.857], [4.577, 9.276, 21.468], [8.298, 3.904, 19.659], [8.758, 0.602, 19.644], [0.692, 3.894, 19.495], [0.806, 7.808, 19.305], [3.289, 4.854, 19.247], [9.846, 8.604, 14.032], [-0.354, 7.525, 23.285], [4.796, 5.256, 18.021], [4.9, 0.528, 23.283], [8.712, 7.522, 21.757], [4.893, 4.028, 23.289], [7.363, 2.141, 19.194], [3.466, 0.53, 21.756], [2.085, 7.524, 23.228], [6.044, 5.777, 22.86], [4.581, 2.28, 21.468], [0.983, 2.109, 18.725], [4.573, 5.779, 21.474], [2.366, 9.186, 18.936], [2.054, 9.275, 21.272], [1.315, 5.703, 19.302], [9.717, 9.241, 19.108], [6.001, 6.713, 18.978], [0.797, 9.272, 22.853], [7.63, 10.359, 14.852], [7.306, 9.275, 21.273], [4.37, 1.207, 18.125], [-0.357, 4.023, 23.287], [8.717, 0.524, 21.755], [6.047, 9.276, 22.855], [3.416, 0.402, 19.712], [7.748, 1.957, 17.208], [0.793, 5.772, 22.857], [8.558, 7.63, 19.633], [6.336, 3.175, 16.183], [9.754, 5.62, 18.027], [4.822, 8.564, 16.226], [4.086, 6.82, 16.821], [3.335, 4.725, 14.784], [1.622, 3.916, 15.228], [4.92, 9.578, 14.59], [9.077, 9.565, 17.315], [0.594, 7.075, 14.102], [1.258, 2.006, 15.439], [8.14, 8.934, 13.854], [0.807, 0.053, 18.946], [7.438, 4.07, 14.897], [6.63, 3.744, 13.111], [0.893, 4.369, 12.05], [8.124, 5.75, 14.411], [2.32, 6.723, 14.918], [6.828, 4.805, 17.505], [4.571, 0.82, 14.335], [3.027, 1.226, 14.998], [9.941, 5.793, 14.972]]}, "run_times": ["melt and quench of 2 cells with the learned potential PET-MAD, 64 runs (164 atoms): 1,999 to 5,488 s each on 4 vCPUs (AMD EPYC, Intel Xeon).", "r²SCAN relaxation, 128 runs (164 atoms): 104 to 896 s each on 16 vCPUs (AMD EPYC, Intel Xeon).", "HSE06 single point, 4 runs (164 atoms): 408 to 715 s each on 16 vCPUs (AMD EPYC, Intel Xeon)."]}